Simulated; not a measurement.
{"formula": "Zn3InAlSe6", "space_group": "R3", "property": "large polarons", "method": {"name": "r²SCAN+rVV10, by Fröhlich's model and Feynman's solution of it, from the band masses, the Born charges and the vibrations at Γ, with the response to a field in r²SCAN", "program": "dft", "known_error": "In our tests on six simple semiconductors and halides, the electrons' coupling lay within 20% of the value that follows from measurements in five (listed by Devreese, arXiv:cond-mat/0004497) and was half of it in CuCl (whose measured phonon we took from memory), and holes, edges of d or f bands and compounds of Pb, Bi or Po weren't tested."}, "notes": ["Spin–orbit coupling is left out. Where an edge is made of the levels of In or Se, other than s levels, it can change that carrier's mass severalfold, and the other values change with the mass.", "Masses are in electron masses, at the polar phonons' energy from each band edge, and α is the Fröhlich coupling. The model leaves out short-range forces, which can trap a carrier whatever its α.", "The remaining notes are on the crystal's structure and ground state.", "The gap in r²SCAN+rVV10 is typically 20 to 30% too narrow, by our tests."], "structure": {"cell": {"a": 6.89, "c": 19.522}, "sites": [["Zn", "9b", 0.0061, 0.3109, 0], ["In", "3a", 0, 0, 0.5004], ["Al", "3a", 0, 0, 0.1647], ["Se", "3a", 0, 0, 0.2904], ["Se", "3a", 0, 0, 0.6331], ["Se", "3a", 0, 0, 0.9451], ["Se", "9b", 0.0075, 0.3601, 0.4586]], "relaxed_in": "r²SCAN+rVV10", "starting_structure": "a calculated one, made by putting other elements into a structure from the Materials Project or the Crystallography Open Database and relaxing it with the learned potential PET-OMat"}, "values": {"electron_frohlich_coupling": 0.51, "electron_polaron_binding_meV": 14, "electron_polaron_mass_m_e": 0.19, "hole_frohlich_coupling": 1.31, "hole_polaron_binding_meV": 37, "hole_polaron_mass_m_e": 0.95, "mean_longitudinal_polar_phonon_meV": 28}, "ground_state": {"method": "r²SCAN+rVV10", "program": "dft", "energy_above_hull_meV_per_atom": 20, "magnetic_order": "none"}, "notes_on_the_results": {"notes": ["ε∞ is 6.25 and ε₀ is 9.44, and 1/ε∞ − 1/ε₀, as a mean over directions, is 0.0541. The longitudinal polar modes that screen most lie between 14 and 47 meV. One mean stands for them only roughly.", "Electrons, at Γ: the conductivity mass is 0.18, and α uses ⟨√m⟩² = 0.17. Summed over the polar modes, α is 0.51, and with a mean phonon of 28 meV the length √(ħ/2mω) is 27.9 Å. The polaron is bound by 14.4 meV, and its mass is 0.19.", "Holes, at Γ: the conductivity mass is 0.62, and α uses ⟨√m⟩² = 1.2. Summed over the polar modes, α is 1.31, and with a mean phonon of 28 meV the length √(ħ/2mω) is 10.7 Å. The polaron is bound by 37.3 meV, and its mass is 0.95. With the band's anisotropy, the coupling adds to the polaron's mass, to first order, as α = 2.28 would in a round band. By direction and band, the masses run from about 0.15 to 4.1 or more, so one mass stands for them only roughly.", "Each band within 0.12 eV of an edge is calculated out to 0.4 Å⁻¹ from it, and interpolated smoothly between the calculated directions. The conductivity mass is from the carriers' mean squared speed in those bands, by Boltzmann's weights. Their kT is set to two fifths of the phonons' energy, so that a parabolic band's current would be carried at that energy.", "For the coupling and the range of masses, a band is taken as a parabola in each direction, which understates α and the polaron's mass where it flattens further out. Where it doesn't reach the phonons' energy, the parabola is fitted where it comes nearest to that, and is rough. In the coupling, a split-off band counts by its Boltzmann factor at 300 K, or is left out if it's over 0.04 eV away and flat in some direction. A polaron's mass is the conductivity mass times the factor that Feynman's whole solution gives for the ellipsoid that best fits its band."]}, "run_times": {"this_property": ["r²SCAN+rVV10 finite-difference Γ-point phonons with their ground state (11 atoms, 4×4×4 k-mesh): 7.0 min on 16 vCPUs (Intel Xeon).", "r²SCAN DFPT permittivity and Born charges with their ground state (11 atoms, 4×4×4 k-mesh, 6×6×6 k-mesh for the density and further k-points of its own for the field's response): 3.4 min on 4 vCPUs (Intel Xeon 6975P-C).", "r²SCAN+rVV10 single point with band energies (11 atoms, 50 k-points, bands at 77 k-points): 13 s on 16 vCPUs (AMD EPYC).", "r²SCAN+rVV10 single point with band energies (11 atoms, 50 k-points, bands at 169 k-points): 1.7 min on 4 vCPUs (Intel Xeon).", "Together these used 2.3 vCPU-hours."]}}